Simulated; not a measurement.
{"formula": "Na2SO4", "space_group": "Fddd", "property": "relaxed structure and ground state", "method": {"name": "r²SCAN+D4", "program": "dft", "in_general": "The crystal is relaxed with density functional theory in a plane-wave PAW code, using r²SCAN+D4, with spin. That is r²SCAN, a meta-GGA functional, with the D4 correction for dispersion forces. DFT starts from a learned potential's guess (PET-MAD or PET-OMat) where that lies near the starting structure, and from the starting structure too where the guess goes far. A few collinear magnetic orders are tried wherever a moment survives, and the relaxation keeps the starting symmetry unless such an order lowers it. All this is at 0 K, for perfectly ordered crystals, without zero-point energy, spin–orbit coupling or a Hubbard U. D4 adds an attraction between pairs of atoms, whose strength goes by their elements, their numbers of neighbours and their estimated charges, and a term for triples. For many elements the pairs' strength can change abruptly with the number of neighbours, which put steps of up to 40 meV per atom in the energies of their measured crystals as we scaled the cells. Such steps turned up with Be, Na, Mg, K, Ca, Cr, Mn, Fe, Co, Ni, Rb, Sr, Tc, Ru, Pd, In, Sn, Cs, Ba, Eu, Re, Os, Tl and Pb, though seldom with some of them. Smaller ones, of up to about 7 meV per atom, also turned up with some of the other elements, most often Mo and W."}, "notes": ["The dispersion term of r²SCAN+D4 can change abruptly with an atom's number of neighbours. As we scaled measured crystals' cells, this put steps of up to 18 meV per atom in the energies of some with Na. We didn't check this crystal or its elements' references for such a step. One could make its cell and energy wrong."], "values": {"volume_Å3_per_atom": 12.32, "density_g_per_cm3": 2.73, "formation_energy_eV_per_atom": -2.0, "band_gap_eV": 6.0, "least_direct_gap_eV": 6.03, "magnetic_order": "none"}, "structure": {"origin_choice": 2, "cell": {"a": 5.832, "b": 9.674, "c": 12.228}, "sites": [["Na", "16f", 0.125, 0.4405, 0.125], ["S", "8a", 0.125, 0.125, 0.125], ["O", "32h", 0.0218, 0.2845, 0.4435]], "relaxed_in": "r²SCAN+D4", "starting_structure": "a measured one from the Crystallography Open Database", "before_relaxation": {"space_group": "Fddd", "origin_choice": 2, "cell": {"a": 5.868, "b": 9.829, "c": 12.302}, "sites": [["Na", "16f", 0.125, 0.4416, 0.125], ["S", "8a", 0.125, 0.125, 0.125], ["O", "32h", 0.0207, 0.2862, 0.4428]]}}, "measured": ["Measured at an unlisted temperature: a = 5.868 Å, b = 9.829 Å and c = 12.302 Å (Hawthorne and Ferguson, The Canadian Mineralogist 13, 181, 1975; COD 9004092). The relaxed volume is 2.8% smaller. In the measured cell, the relaxed fractional coordinates put every atom within 0.02 Å of its measured place."], "notes_on_the_results": {"notes": ["Relaxed Na₂SO₄: space group Fddd, 14 atoms in the primitive cell, 12.32 Å³ per atom, 2.73 g/cm³", "Neighbours: Na has 6 O (2 at 2.31, 2 at 2.40 and 2 at 2.48 Å). S has 4 O at 1.48 Å. O has 1 S at 1.48 Å and 3 Na (1 at 2.31, 1 at 2.40 and 1 at 2.48 Å). The shortest Na–Na distance is 3.18 Å.", "Formation energy: −2.000 eV per atom, from bcc Na (space group Im-3m), orthorhombic S₈ (space group Fddd) and O₂ molecules.", "Magnetism: no moments survive from a start with parallel spins.", "Band gap (r²SCAN+D4): 6.00 eV, indirect, from a point near k = (0, 0.33, 0) to Γ. At their nearest, the two edges' k-points lie 0.22 Å⁻¹ apart. The least direct gap is 6.03 eV, at Γ. Here k is in the reciprocal axes of the conventional cell."]}, "run_times": {"this_calculation": ["r²SCAN+D4 single point, 2 runs (14 atoms): 6 s (245 k-points) and 10 s (63 k-points, spin-polarised) on 4 vCPUs (AMD EPYC).", "r²SCAN+D4 relaxation (14 atoms, 63 k-points, 4 steps): 10 s on 4 vCPUs (AMD EPYC).", "r²SCAN+D4 single point with band energies, 2 runs (14 atoms, 63 k-points): 4 s (bands at 18 k-points) and 7 s (bands at 72 k-points) on 4 vCPUs (AMD EPYC).", "Together these used 2.5 vCPU-minutes."]}}